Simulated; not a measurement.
{"formula": "Ba2TaO3N", "space_group": "Cmcm", "property": "band gap under pressure", "method": {"name": "r²SCAN, from cells of slightly less and more volume with the shape and atoms relaxed, at 0 K", "program": "dft", "known_error": "In our tests of r²SCAN on nine mostly stiff crystals without moments, the gap's dE/d ln V was on average 1.0 eV from the measured one and its dE/dP 7 meV per GPa, though a soft crystal's error per GPa can be many times that."}, "notes": ["The slopes leave out spin–orbit coupling, which can change them.", "The remaining notes are on the crystal's structure and ground state.", "The gap in r²SCAN is typically 20 to 30% too narrow, by our tests."], "caution": "Some of these results are doubtful; see the notes after them.", "structure": {"cell": {"a": 13.396, "b": 5.854, "c": 5.817}, "sites": [["Ba", "8g", 0.1454, 0.2383, 0.25], ["Ta", "4c", 0, 0.7306, 0.25], ["O", "4a", 0, 0, 0], ["O", "8g", 0.1504, 0.7615, 0.25], ["N", "4b", 0, 0.5, 0]], "relaxed_in": "r²SCAN", "starting_structure": "a calculated one from the Open Quantum Materials Database"}, "values": {"gap_slope_with_pressure_meV_per_GPa": -5.1, "gap_slope_with_log_volume_eV": 0.59, "least_direct_gap_slope_with_log_volume_eV": 0.59, "hydrostatic_bulk_modulus_GPa": 117}, "ground_state": {"method": "r²SCAN", "program": "dft", "energy_above_hull_meV_per_atom": 0, "band_gap_eV": 1.39, "band_gap_with_spin_orbit_eV": 1.37, "magnetic_order": "none"}, "notes_on_the_results": {"notes": ["With 2% less and more volume (steps of 0.02 in ln V), and the shape and atoms relaxed, the pressure changes by +2.49 and −2.18 GPa, which is a bulk modulus of 117 GPa. Each 1% of volume changes a by 0.41%, b by 0.31% and c by 0.28%.", "The r²SCAN gap changes by −10 meV when squeezed and by +14 meV when stretched, so dE/d ln V is 0.59 eV and dE/dP is −5.1 meV per GPa.", "The gap stays direct, so the least direct gap has nearly the same slope.", "A slope of under 1 eV in the volume is within the method's error, so even its sign is unsure."]}, "run_times": {"this_property": ["r²SCAN relaxation in a fixed cell, 6 runs (14 atoms, 200 k-points): from 11 s to 18 s (both of those: 5 steps) on 16 vCPUs (AMD EPYC), summing to 83 s.", "r²SCAN single point with band energies, 3 runs (14 atoms, bands at 36 k-points): from 15 s to 16 s (both of those: 36 k-points) on 4 vCPUs (AMD EPYC), summing to 47 s.", "Together these used 25 vCPU-minutes."]}}